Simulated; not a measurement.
{"step": "Mo(cyclo[CCHCHCHCH])(CO)2(NO)* → Mo(CO)2(NO)* + cyclo[CCHCHCHCH]*", "face": "Mo(111)", "about": "Part of a network of reactions for the thermal atomic layer deposition of Mo on itself. The slab was cut from the crystal at rev-vdW-DF2's lattice (a = 3.149 Å), and is 9.7 Å thick, with its lowest 50% of atoms held. In rev-vdW-DF2 its surface energy is 8% above that of the lowest face that was tried, (110). In rev-vdW-DF2's tests of this slab with Cl, CO and an adatom, a finer k-mesh than the energies' moved an energy of adsorption by up to 0.03 eV (1.5%), a wider cell (where the site was the same) by 0.010 eV (0.6%), and more held layers by 0.06 eV (3.7%), where the percentages are of those energies' mean size.", "method": "Plane-wave PAW DFT in our DFT code. rev-vdW-DF2 made the structures and vibrations, from starts that learned potentials proposed, and r²SCAN+rVV10, optB88-vdW and RPBE are single points on those structures. optB88-vdW is close kin to rev-vdW-DF2, so their agreement shows little, and RPBE has no dispersion, so it binds large fragments too weakly. A star marks what is adsorbed. Each fragment is alone in its cell on a clean face, where a film that grows is crowded and rough. Energies are electronic, with no zero-point energy unless they say so. The slab is Mo108, with its lowest 54 atoms held, in a cell of 1.55 nm² by 27.5 Å, with a dipole correction. Its k-mesh is 2×2 shifted for structures and 2×2 shifted for energies, which are extrapolated from a Gaussian smearing of 0.2 eV. Each energy had a search for lower electronic states. rev-vdW-DF2's also tested for a magnet, and the other methods have spin only where it found one. Wavenumbers are with the slab held still, so by the reduced mass the stretch of a bond to one of its atoms is too low, by up to about half where that atom is much the lighter. Reactants and products are each at their lowest found, and apart, from runs that aren't among those timed here. Atoms count as bonded within 1.22 times the sum of their covalent radii plus 0.1 Å, and hollows of different stacking aren't told apart.", "search": "The learned potential PET-MAD began 32 scans, and refined the lowest, which it also tried at 24 other places. Another learned potential climbed from 32 copies of the lowest tops. A second search began from a low pose of Mo(cyclo[CCHCHCHCH])(CO)2(NO)* that DFT had relaxed. DFT tried 3 of the lowest paths, and a lower one may exist. Moves between sites and conformers are taken to be faster than the step. One calculator jumped between all these structures, which is the likely cause of any warning on its trajectory's energy.", "known_errors": ["Against 15 barriers of small molecules on Ru, Rh, Ir and NiAl, derived from measurements (three are those of functionals that match molecular beams, one of them RPBE), the mean absolute error was 0.41 eV (46% of the mean size) in rev-vdW-DF2, 0.50 (55%) in r²SCAN+rVV10, 0.35 (39%) in optB88-vdW and 0.16 (18%) in RPBE. On average rev-vdW-DF2 put the 7 from the gas 0.56 eV (77%) too low, the 5 splittings on the surface 0.29 eV (31%) too low and the 3 recombinations 0.28 eV (22%) too high. In rev-vdW-DF2, 29 differences between them of over 0.2 eV (0.87 on average) were 58% off, and 86% had the right sign. So rev-vdW-DF2 missed our pass mark (0.2 eV and 25%, with differences under 50% off and 85% right in sign). RPBE met it. Trends between faces are barely tested. No measured case had a halogen, a precursor or a large ligand, or was on Mo or a silicide.", "In all 26 whole reactions that were checked against tabulated enthalpies (of metal halides, carbonyls and RuO₄), all four methods put the way from the gaseous precursor to the film too far uphill, by a mean 1.6 to 1.9 eV a molecule (47% to 57% of the mean size). Their spread doesn't show this error, and how it's shared among the steps is unknown.", "A random 162 steps were searched again on PET-MAD alone, about three times as hard and from another seed. In rev-vdW-DF2 its top was over 0.1 eV lower (about 14% of a typical barrier) in 24, and that much higher in 11. Only 10 of the lower ones were converged saddles that lead to the products, and those were at most 0.5 eV lower.", "As a test of the program alone, VASP made r²SCAN+rVV10 single points on the same structures for 1099 steps of smaller fragments without spin. Its barriers differed from our DFT code's by a mean 0.004 eV (0.6% of their mean size), and by at most 0.03."], "outcome": "In DFT a rough band between a minimum of the reactants and one of the products showed no saddle above both, so the top is the highest minimum on it.", "top_above_the_reactants_eV": {"rev-vdW-DF2": 0.46, "r²SCAN+rVV10": 0.39, "optB88-vdW": 0.42, "RPBE": 0.39, "range": "0.07 eV, 17% of their mean size (0.07 eV without RPBE)"}, "reaction_energy_eV": {"rev-vdW-DF2": -0.53, "r²SCAN+rVV10": -0.75, "optB88-vdW": -0.52, "RPBE": -0.56, "range": "0.23 eV, 39% of their mean size (0.23 eV without RPBE)", "signs": "agree"}, "rates": {"about": "By transition-state theory, at kT/h over the highest in free energy of the top and the two sides, with no tunnelling, diffusion or count of equivalent paths. Where two fragments meet, a constant is per site, and is to be multiplied by both coverages. The adsorbate's atoms vibrate harmonically on a rigid slab, with imaginary modes and those under 50 cm⁻¹ raised to that, which understates the entropy of what is loosely bound.", "°C": [200, 300, 400], "forward": {"rev-vdW-DF2_zero_point_change_to_the_top_eV": -0.05, "rev-vdW-DF2_prefactor_over_the_top_at_300_°C_per_s": "3.0e+14", "log10_rate_constant_per_s": {"rev-vdW-DF2": [9.9, 10.9, 11.5], "r²SCAN+rVV10": [10.6, 11.4, 12.0], "optB88-vdW": [10.4, 11.2, 11.8], "RPBE": [10.7, 11.5, 12.1], "range": [0.8, 0.6, 0.6], "range_without_RPBE": [0.7, 0.5, 0.5]}}, "backward": {"rev-vdW-DF2_zero_point_change_to_the_top_eV": 0.07, "rev-vdW-DF2_prefactor_over_the_top_at_300_°C_per_s": "1.5e+13", "log10_rate_constant_per_s": {"rev-vdW-DF2": [1.8, 3.8, 5.3], "r²SCAN+rVV10": [0.2, 2.5, 4.1], "optB88-vdW": [2.5, 4.4, 5.7], "RPBE": [2.3, 4.2, 5.6], "range": [2.3, 1.9, 1.6], "range_without_RPBE": [2.3, 1.9, 1.6]}}}, "in_rev-vdW-DF2": {"apart": {"Mo(cyclo[CCHCHCHCH])(CO)2(NO)*": "Mo to 4 Mo; C to 1 Mo; C to 4 Mo; O to 2 Mo (×2); C to 3 Mo; O to 1 Mo; N to 1 Mo", "Mo(CO)2(NO)*": "Mo to 7 Mo; C to 2 Mo; O to 2 Mo (×3); C to 1 Mo; N to 2 Mo", "cyclo[CCHCHCHCH]*": "C to 3 Mo; C to 2 Mo; C to 1 Mo (×3)"}, "along_the_path": {"before": {"eV_against_the_top_on_the_structures_mesh": 0.0, "parting_Mo1–C7_Å": 2.29, "bonded": "Mo to 6 Mo; C to 1 Mo (×2); C to 2 Mo; O to 2 Mo (×2); N to 3 Mo"}, "top": {"eV_against_the_top_on_the_structures_mesh": 0.0, "parting_Mo1–C7_Å": 2.29, "bonded": "Mo to 6 Mo; C to 1 Mo (×2); C to 2 Mo; O to 2 Mo (×2); N to 3 Mo"}, "after": {"eV_against_the_top_on_the_structures_mesh": -0.47, "parting_Mo1–C7_Å": 3.53, "bonded": "Mo to 7 Mo; C to 3 Mo; C to 1 Mo (×5); H to 1 Mo; C to 2 Mo; O to 2 Mo (×2); N to 2 Mo"}}, "at_the_top": {"bonds_to_the_slab_Å": {"Mo1–Mo(s)": [2.73, 3.02, 3.21, 3.21, 3.23, 3.36], "C2–Mo(s)": [2.21], "C9–Mo(s)": [2.56], "C13–Mo(s)": [2.03, 2.2], "O14–Mo(s)": [2.15, 2.34], "N15–Mo(s)": [2.08, 2.23, 2.25], "O16–Mo(s)": [2.21, 2.24]}, "own_bonds_Å": {"Mo1–C2": 2.56, "Mo1–C3": 2.52, "C2–C3": 1.44, "Mo1–C5": 2.37, "C3–C5": 1.43, "Mo1–C7": 2.29, "C5–C7": 1.44, "Mo1–C9": 2.37, "C2–C9": 1.46, "C7–C9": 1.44, "Mo1–C11": 1.97, "C11–O12": 1.17, "Mo1–C13": 2.22, "C13–O14": 1.3, "Mo1–N15": 2.07, "N15–O16": 1.44}, "bader_charge_e": -2.66, "bader_charges_e": {"Mo1": 1.18, "C2": -0.42, "C3": -0.18, "C5": -0.13, "C7": -0.14, "C9": -0.23, "C11": 0.72, "O12": -1.11, "C13": 0.01, "O14": -1.14, "N15": -0.77, "O16": -0.67}, "work_function_eV": {"clean": 4.27, "with_it": 4.16}, "d_band_centre_of_the_bonded_atoms_when_clean_eV": -0.16, "largest_move_of_a_slab_atom_Å": 0.26, "wavenumbers_cm-1": "56 82 94 95 130 131 156 165 198 208 267 287 301 315 320 328 335 370 431 448 464 508 551 568 583 605 768 792 803 810 815 878 881 963 991 1032 1067 1112 1175 1248 1285 1350 1362 1883 2886 2915 3133 3146", "structure_Å": "Mo1 0.00 0.00 1.62; C2 2.38 -0.94 1.54; C3 2.41 0.27 2.32; H4 3.10 1.11 2.14; C5 1.51 0.20 3.43; H6 1.37 0.95 4.20; C7 0.91 -1.10 3.40; H8 0.26 -1.52 4.17; C9 1.43 -1.79 2.25; H10 1.28 -2.87 2.05; C11 -1.60 0.54 2.63; O12 -2.52 0.79 3.30; C13 -1.47 -1.63 1.28; O14 -2.77 -1.67 1.43; N15 0.14 1.96 0.98; O16 -0.66 3.09 1.40; Mo(s) 0.07 0.42 -1.56; Mo(s) -2.15 -0.82 -0.65; Mo(s) 2.32 -0.82 -0.67; Mo(s) 2.17 1.81 0.09; Mo(s) 0.06 -2.30 0.15; Mo(s) -1.95 1.79 0.16; Mo(s) -4.36 -2.14 0.08; Mo(s) 0.08 3.16 -0.72"}}, "notes": ["Whatever has over nine atoms other than H is in a wider cell than the rest. Each energy is taken against its own cell's clean slab.", "Another path has a saddle in rev-vdW-DF2, at +0.58 eV from this top."], "run_times": ["a search for a fragment's poses with the learned potential PET-MAD (124 atoms): 1,495 s on 16 vCPUs (AMD EPYC).", "a search for a step's saddles with the learned potential PET-MAD, 2 runs (124 atoms): 2,284 to 7,425 s each on 16 vCPUs (Intel Xeon).", "rev-vdW-DF2 search for a saddle and its ends in our DFT code, with the learned potential PET-MAD choosing the steps, 3 runs (124 atoms): 2,553 to 13,380 s each on 16 vCPUs (Intel Xeon).", "rev-vdW-DF2 relaxation of a slab in our DFT code (108 atoms): 110 s on 16 vCPUs (AMD EPYC).", "rev-vdW-DF2 single point on a slab in our DFT code, with a search for lower electronic states, 3 runs (108 to 124 atoms): 54 to 1,057 s each on 16 vCPUs (AMD EPYC).", "r²SCAN+rVV10 single point on a slab in our DFT code, with a search for lower electronic states, 2 runs (108 to 124 atoms): 330 to 440 s each on 16 vCPUs (AMD EPYC, Intel Xeon).", "optB88-vdW single point on a slab in our DFT code, with a search for lower electronic states, 2 runs (108 to 124 atoms): 64 to 102 s each on 16 vCPUs (AMD EPYC).", "RPBE single point on a slab in our DFT code, with a search for lower electronic states, 2 runs (108 to 124 atoms): 70 to 358 s each on 16 vCPUs (AMD EPYC, Intel Xeon).", "searches for saddles and their ends with a learned potential, and not DFT (124 atoms): 39 s on one shared H100.", "rev-vdW-DF2 force constants of an adsorbate by finite differences in our DFT code, 3 runs (124 atoms): 1,612 to 3,656 s each on 16 vCPUs (AMD EPYC, Intel Xeon)."]}